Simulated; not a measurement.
{"formula": "HfP2S6", "space_group": "Fdd2", "property": "Seebeck coefficient against doping and temperature", "of": {"carriers": "electrons"}, "method": {"name": "Boltzmann equation at a constant relaxation time, on r²SCAN's bands with spin–orbit coupling and without rVV10", "program": "The DFT code and BoltzTraP2 26.3.1", "known_error": "In our only tests with gaps over 1 eV in r²SCAN, on three oxides and TiCoSb, whose gaps reach 2.2 eV, it fell short of all 14 measured coefficients, typically by a third. Our checks add no k-points between the lines that a note describes, so a value can occasionally be off by several times what they show, above all where many bands cross near an edge, as in a supercell."}, "notes": ["Each mass is that of one parabolic band with as many electrons and the same conductivity or Seebeck coefficient.", "The values without an axis are for grains of all orientations side by side.", "While one sign of carrier conducts, the coefficient depends on how the relaxation time changes with energy, and not on its length. The second set of values has scattering in proportion to the density of states, which in doped crystals missed measurements by more, nearly always falling short, and sometimes had the wrong sign.", "The highest power factor is sought among the dopings of 10¹⁷ to 10²¹ per cm³ that give the coefficient the carriers' own sign, and leave the Fermi level within 0.5 eV of the gap.", "Doping only moves the Fermi level in the static crystal's bands, which is crude at 10²¹ per cm³. Phonon drag and polarons are left out, and whether the crystal can be so doped or so heated isn't calculated.", "The remaining notes are on the crystal's structure and ground state.", "The gap in r²SCAN+rVV10 is typically 20 to 30% too narrow, by our tests."], "values": {"net_doping_per_cm3": [1e+18, 1e+19, 1e+20, 1e+21], "seebeck_coefficient_microvolt_per_K": {"300 K": [-628, -430, -239, -79], "600 K": [-708, -509, -312, -120], "900 K": [-742, -544, -346, -147]}, "seebeck_coefficient_with_scattering_by_density_of_states_microvolt_per_K": {"300 K": [-560, -362, -170, -31], "600 K": [-653, -455, -259, -81], "900 K": [-702, -504, -307, -115]}, "seebeck_coefficient_by_axis_microvolt_per_K": {"a": {"300 K": [-611, -413, -221, -58], "600 K": [-691, -492, -295, -106], "900 K": [-731, -533, -335, -140]}, "b": {"300 K": [-687, -489, -294, -109], "600 K": [-747, -549, -350, -151], "900 K": [-776, -578, -379, -180]}, "c": {"300 K": [-629, -431, -240, -82], "600 K": [-708, -510, -312, -119], "900 K": [-739, -541, -342, -142]}}, "conductivity_over_relaxation_time_1e18_per_ohm_m_s": {"300 K": [0.014, 0.14, 1.3, 9.2], "600 K": [0.0089, 0.089, 0.86, 6.7], "900 K": [0.0062, 0.062, 0.6, 5.0]}, "conductivity_over_relaxation_time_by_axis_1e18_per_ohm_m_s": {"a": {"300 K": [0.013, 0.13, 1.2, 6.8], "600 K": [0.0071, 0.071, 0.68, 4.8], "900 K": [0.0046, 0.046, 0.45, 3.5]}, "b": {"300 K": [0.0032, 0.032, 0.33, 3.5], "600 K": [0.003, 0.03, 0.3, 2.8], "900 K": [0.0025, 0.025, 0.24, 2.2]}, "c": {"300 K": [0.026, 0.26, 2.5, 17], "600 K": [0.017, 0.17, 1.6, 13], "900 K": [0.011, 0.11, 1.1, 9.2]}}, "fermi_level_above_the_conduction_band_bottom_eV": {"300 K": [-0.13, -0.07, 0.0, 0.09], "600 K": [-0.32, -0.2, -0.08, 0.06], "900 K": [-0.54, -0.36, -0.18, 0.02]}, "conductivity_mass_in_electron_masses": {"300 K": [2.0, 2.0, 2.1, 3.1], "600 K": [3.2, 3.2, 3.3, 4.2], "900 K": [4.6, 4.6, 4.7, 5.7]}, "seebeck_mass_in_electron_masses": {"300 K": [2.8, 2.8, 2.9, 2.8], "600 K": [2.6, 2.6, 2.6, 2.3], "900 K": [2.3, 2.3, 2.3, 2.0]}, "highest_power_factor_over_relaxation_time_1e10_W_per_m_K2_s": {"300 K": 8.9, "600 K": 12, "900 K": 12}, "doping_at_that_power_factor_per_cm3": {"300 K": 3e+20, "600 K": 4e+20, "900 K": 6e+20}, "seebeck_coefficient_at_that_power_factor_microvolt_per_K": {"300 K": -161, "600 K": -187, "900 K": -197}, "gap_of_these_bands_eV": 2.59}, "structure": {"cell": {"a": 7.678, "b": 11.352, "c": 21.563}, "sites": [["Hf", "8a", 0, 0, 0], ["P", "16b", 0.1121, 0.0615, 0.1615], ["S", "16b", 0.0137, 0.2226, 0.9858], ["S", "16b", 0.0091, 0.2254, 0.1694], ["S", "16b", 0.012, 0.2726, 0.331]], "relaxed_in": "r²SCAN+rVV10", "starting_structure": "a calculated one from the Materials Project"}, "ground_state": {"method": "r²SCAN+rVV10", "program": "dft", "energy_above_hull_meV_per_atom": 0, "magnetic_order": "none"}, "notes_on_the_results": {"notes": ["The bands have a gap of 2.59 eV, against a gap of 2.60 eV without spin–orbit coupling.", "Within 0.3 eV of their bottom, the conduction bands have minima at Γ (one valley), at a point near k = (0.58, 0.02, 0.02) (2 valleys, with one spin, 0.05 eV higher) and at the zone-boundary point k = (0, 1, 0) (one valley, 0.12 eV higher). Here k is in the reciprocal axes of the conventional cell. Valleys with a barrier of under 15 meV between them count as one. Where the coupling parts the spins, a valley that is named for a point may lie beside it. Where two bands cross, the interpolation can make the crossing look like a valley.", "The sums count the calculated bands' states within 1.2 eV of the band edges, with BoltzTraP2's limit on the Fermi function's argument (fd._FD_XMAX) set to 60. For the second set, our script finds the mean squared velocity at each energy in bins of 0.005 meV, on up to eight randomly shifted k-meshes.", "BoltzTraP2 interpolated the bands from 500 k-points that symmetry leaves distinct, and misses further points near the edges by about 1 meV. The crystal's lattice planes lie up to 10.8 Å apart, so each k-point near a band edge was put on a line of 16 across the zone, at right angles to those planes. As a check, the sums were repeated with lines of half as many, and with a Fourier series that is smoother from one line to the next, each time with other random shifts. That changes the given tables of Seebeck coefficients and conductivities by 2% or less, with a coefficient's size taken as at least 86 μV/K and at most 500."]}, "run_times": {"this_property": ["r²SCAN single point, 2 runs (18 atoms): 12 s (24 k-points) and 31 s (96 k-points) on 4 vCPUs (AMD EPYC).", "r²SCAN single point with band energies, 2 runs (18 atoms, 24 k-points): 13 s (bands at 31 k-points) and 16 s (bands at 54 k-points) on 16 vCPUs (AMD EPYC).", "r²SCAN single point with band energies (18 atoms, 24 k-points, bands at 10 k-points): 20 s on 4 vCPUs (AMD EPYC).", "r²SCAN+SOC single point with band energies, 4 runs (18 atoms, 24 k-points): from 54 s (bands at 26 k-points) to 6.8 min (bands at 199 k-points) on 16 vCPUs, summing to 14 min.", "BoltzTraP2, band interpolation and Boltzmann transport, 3 runs (18 atoms, 34 bands): from 21 s (278 irreducible k-points) to 33 s (500 irreducible k-points) on 4 vCPUs (AMD EPYC), summing to 83 s.", "BoltzTraP2, band interpolation and search for valleys (18 atoms, 34 bands, 109 irreducible k-points): 4 s on 4 vCPUs (AMD EPYC).", "Together these used 4.0 vCPU-hours."]}}